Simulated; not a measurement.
{"formula": "SnV2O6", "space_group": "P-31m", "property": "surface energy and work function", "of": {"face": "(0 0 0 1)", "terminations": ["3 O, with 2 V at 1.06 Å beneath it as cut", "Sn, with 3 O at 1.21 Å beneath it as cut"]}, "method": {"name": "r²SCAN on a slab", "program": "dft", "known_error": "In our r²SCAN tests on four faces of Fe and Ni, work functions were 0.25 to 1.0 eV too low, and Fe's mean surface energy matched measurement; other magnets' are untested."}, "notes": ["The slab was started in the crystal's magnetic order, and no other was tried at the face.", "The surface stress is rough: in our test on one face of a metal, it went from 0.8 to 1.9 N/m with the mesh and the thickness.", "The moments are sizes, for each element's outermost atoms, however deep those lie. Each is within a sphere whose radius is about 0.4 of its atom's shortest bond, so a change in that bond at the face changes the value by that alone.", "The cut breaks 14.6 Sn–O (2.07 Å) bonds per nm², for the two new faces together.", "The slab's two sides differ, so its energy and stress are their means, and any pair of numbers is in the order of the terminations.", "The slab is bare and stoichiometric. A learned potential (PET-OMat) chose its cut and starting positions, from which r²SCAN relaxed it, with its middle held. A reconstruction may have been missed, and no other thickness was tried.", "The values leave out spin–orbit coupling.", "The remaining notes are on the crystal's structure and ground state.", "Without a U, r²SCAN can turn an insulating oxide or halide with moments into a metal.", "r²SCAN can give a metal moments that are too large, or that the real one lacks, and can choose the wrong order."], "caution": "The crystal's structure or ground state is in some doubt; see the notes after the results.", "structure": {"cell": {"a": 4.873, "c": 4.545}, "sites": [["Sn", "1a", 0, 0, 0], ["V", "2d", "1/3", "2/3", 0.5], ["O", "6k", 0.3454, 0, 0.2658]], "relaxed_in": "r²SCAN", "starting_structure": "a calculated one, made by putting other elements into a structure from the Materials Project or the Crystallography Open Database and relaxing it with the learned potential PET-OMat", "slab": {"atoms": 54, "thickness_A": 13.6, "surface_cell": {"a": 4.86, "b": 8.46, "gamma": 90.0}}}, "values": {"mean_surface_energy_J_per_m2": 0.74, "work_function_eV": [6.67, 4.39], "mean_tensile_surface_stress_averaged_over_directions_N_per_m": -1.0, "outer_atoms_move_out_from_slab_middle_A": [{"O": {"least": -0.13, "greatest": -0.02}}, {"Sn": 0.01}], "moment_within_spheres_of_topmost_atoms_μB": [{"V": 0.01}, {"V": 0.75}], "their_moment_within_spheres_in_the_crystal_μB": [{"V": 0.77}, {"V": 0.77}]}, "ground_state": {"method": "r²SCAN", "program": "dft", "energy_above_hull_meV_per_atom": 52, "magnetic_order": "ferromagnetic"}, "notes_on_the_results": {"notes": ["The slab has a gap of 0.13 eV, at whose middle the Fermi level is taken.", "Another cut of this face gives 0.6 J/m².", "The remaining notes are on the crystal's structure and ground state.", "A distortion to a lower symmetry strains the crystal by up to 1.2% and shifts atoms by up to 0.06 Å, which is averaged out in the structure that is given."]}, "run_times": {"this_property": ["The learned potential PET-OMat, first guess at the structure, which DFT may not use (18 atoms): 8 s on 4 vCPUs (AMD EPYC).", "The learned potential PET-OMat, screening and relaxations of candidate slabs, 4 runs: from 60 s (at most 96 atoms, 1 face) to 5.7 min (at most 165 atoms, 5 faces) on 16 vCPUs (AMD EPYC), summing to 11 min.", "r²SCAN relaxation in a fixed cell (108 atoms, 16 k-points, spin-polarised, cell with vacuum, 13 steps): 22 s on one H100 GPU.", "r²SCAN relaxation in a fixed cell, 4 runs (spin-polarised, cell with vacuum): from 2.0 min (36 atoms, 48 k-points, 8 steps) to 13 min (108 atoms, 16 k-points, 12 steps) on 16 vCPUs (AMD EPYC), summing to 23 min.", "r²SCAN single point, 7 runs (spin-polarised): from 96 s (18 atoms, 1,188 k-points) to 11 min (108 atoms, 36 k-points, cell with vacuum) on 16 vCPUs (AMD EPYC), summing to 28 min.", "r²SCAN single point (18 atoms, 1,260 k-points, spin-polarised): 6 s on one H100 GPU.", "r²SCAN single point with band energies, 2 runs (spin-polarised, cell with vacuum): 4.0 min (54 atoms, 84 k-points, bands at 22 k-points) and 8.9 min (108 atoms, 36 k-points, bands at 14 k-points) on 16 vCPUs (AMD EPYC).", "Together these used 20 vCPU-hours and 27 s of an H100.", "These runs were for 5 cuts of its faces together."]}}